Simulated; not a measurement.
{"material": "amorphous Al₆₃P₃₀Si₇ oxide", "family": "silicate glasses and oxynitrides", "design": {"base": "Al", "second": "P", "second_percent": 30, "third": "Si", "third_percent": 7, "fourth": null, "fourth_percent": 0, "nitrogen": 0}, "nominal_atomic_percent": {"Al": 22.22, "O": 64.73, "P": 10.58, "Si": 2.47}, "method": "One cell of this glass, which learned potentials quenched from the melt and DFT then relaxed. One cell's values scatter about the glass's. Springs kept the hot anions from pairing. So fast a quench leaves more disorder than a real glass has, and the composition may really crystallise or unmix. VASP then calculated the cells in r²SCAN+rVV10 at one k-point, without spin. A cell counts as relaxed if no force is over 0.15 eV/Å. A learned potential proposes how the ions follow a strain or a field, and directions in which it slides are pinned. That can leave one cell's modulus a fifth too high. The moduli are Voigt's averages, an upper bound. Neighbours are counted within 1.32 times the cation's usual distance to its three nearest anions, and their means are over the cations. The mean bond length averages each kind of bond's median. The formation energy is from the elements' crystals and molecules, whose runs had their own cutoff and k-meshes, with no correction. The electrons' responses are plain r²SCAN's. The spectrum is of independent electrons on a finer mesh, with the empty bands raised by HSE06's shift. Tauc's line is fitted where α is 30,000 to 200,000 per cm, and no gap is given where it ends well below the cells' lowest transitions. The index is at 633 nm, from ε∞ in a finite field, with that spectrum's dispersion.", "check_against_measurements": {"summary": "Against measurements on dense films and bulk glasses of oxides and oxynitrides, this method's mean error, and its root-mean-square error in a change, were: density 1% low and 5% (45 cases); Young's modulus 18% low and 21% (29 cases); index 1% high and 3% (34 cases); dielectric constant κ 3% low and 37% (76 cases); Tauc gap 13% low and 23% (31 cases, and 1 with no value). Over amorphous materials of all sorts, they were 1% high and 2% for 50 bond lengths, and 1% high and 13% for 53 coordination numbers. No formation energy or thermal conductivity was compared.", "properties": {"density": {"bar": "met", "least_change_taken_as_resolved": "12%"}, "Young's modulus": {"bar": "missed, with an error in a change of 21% (23% among films), against a bar of 11% and 64% for predicting no change", "least_change_taken_as_resolved": "26%"}, "refractive index": {"bar": "missed, with an error in a change of 4.1% among films, against a bar of 3.5% and 19% for predicting no change", "least_change_taken_as_resolved": "7%"}, "dielectric constant κ": {"bar": "missed, with an error in a change of 37% (45% among films), against a bar of 15% and 90% for predicting no change", "least_change_taken_as_resolved": "45%"}, "Tauc gap": {"bar": "missed, with an error in a change of 23%, against a bar of 9% and 39% for predicting no change", "least_change_taken_as_resolved": "26%"}, "mean bond length": {"bar": "missed, with an error in a change of 2.7% among films, against a bar of 2% and 22% for predicting no change", "least_change_taken_as_resolved": "4%"}, "mean coordination number": {"bar": "missed, with an error in a change of 13% (15% among films), against a bar of 10% and 69% for predicting no change", "least_change_taken_as_resolved": "17%"}}}, "atoms_in_the_cell": {"Al": 22, "O": 64, "P": 10, "Si": 3}, "density_g_per_cm3": 2.851, "youngs_modulus_gpa": 118.839, "mean_coordination": 4.343, "mean_bond_length_angstrom": 1.713, "formation_energy_ev_per_atom": -2.916, "static_dielectric_constant": 6.322, "refractive_index": 1.591, "tauc_gap_ev": 6.233, "bulk_modulus_gpa": 78.133, "shear_modulus_gpa": 47.669, "electronic_dielectric_constant": 2.499, "hse06_gap_between_levels_at_gamma_ev": 6.223, "failures": [], "structure_from_the_learned_potential": {"cubic_cell_side_angstrom": 10.515, "positions_angstrom": {"Al": [[1.998, 5.648, 7.482], [10.181, 1.852, 2.899], [7.918, 3.66, 2.814], [2.116, 4.718, 1.602], [10.288, 7.567, 5.898], [9.812, 9.721, 4.315], [7.331, 9.062, 2.649], [8.056, 6.67, 4.488], [7.73, 6.036, 1.499], [5.137, 8.651, 3.694], [2.039, 10.276, 9.824], [8.902, 2.534, 0.055], [5.168, 9.994, 6.32], [2.369, 8.841, 4.643], [7.165, 4.392, 9.849], [4.689, 0.119, 1.275], [2.414, 3.157, 5.578], [0.506, 8.21, 8.453], [0.086, 4.61, 4.24], [4.787, 6.911, 7.489], [6.785, 7.713, 10.2], [9.859, 2.13, 5.754]], "O": [[10.37, 7.304, 9.808], [3.14, 3.277, 1.685], [6.819, 9.432, 6.725], [1.054, 5.365, 0.329], [7.362, 6.073, 10.227], [9.546, 6.302, 1.454], [9.165, 4.091, 9.468], [7.52, 8.916, 9.25], [5.892, 0.542, 4.925], [6.834, 4.403, 8.003], [7.317, 5.606, 5.753], [2.448, 7.078, 4.572], [3.906, 0.5, 6.901], [10.075, 1.687, 9.472], [7.901, 3.992, 1.067], [0.442, 10.007, 8.798], [7.903, 5.443, 3.208], [5.501, 3.758, 10.245], [6.939, 2.291, 3.442], [7.345, 2.335, 9.631], [4.63, 6.566, 5.729], [5.056, 1.842, 8.691], [7.992, 10.448, 3.637], [2.288, 8.539, 9.222], [2.502, 1.24, 9.093], [0.746, 9.021, 5.271], [9.179, 1.725, 1.532], [2.11, 9.288, 2.959], [8.98, 8.212, 4.789], [3.858, 9.9, 10.389], [2.667, 4.995, 5.746], [9.4, 8.387, 7.387], [5.653, 1.352, 0.58], [10.275, 0.911, 4.395], [3.491, 6.037, 8.18], [4.249, 7.585, 2.657], [3.426, 5.805, 1.244], [4.481, 8.64, 7.798], [10.144, 9.293, 2.582], [8.902, 5.736, 7.688], [3.127, 2.514, 4.128], [5.024, 7.64, 10.079], [3.053, 2.923, 7.148], [4.093, 9.184, 4.995], [1.322, 1.885, 2.459], [6.709, 7.91, 3.913], [1.14, 7.624, 1.415], [9.918, 6.002, 5.065], [4.102, 5.334, 3.655], [3.579, 0.909, 2.323], [8.114, 1.587, 5.538], [0.665, 4.638, 8.055], [5.693, 9.736, 2.377], [9.246, 3.359, 7.028], [8.674, 0.263, 7.993], [0.702, 3.304, 5.357], [1.175, 10.081, 0.814], [1.051, 7.118, 7.146], [0.219, 1.203, 7.034], [6.549, 6.82, 7.735], [5.855, 5.759, 1.853], [7.493, 7.94, 1.34], [9.472, 3.359, 3.608], [1.295, 4.878, 3.075]], "P": [[5.814, 2.306, 9.939], [2.799, 2.157, 2.666], [9.69, 4.365, 8.04], [7.349, 5.602, 7.257], [3.474, 6.031, 4.907], [0.998, 9.109, 1.947], [0.202, 6.598, 0.586], [10.099, 0.724, 8.317], [4.487, 6.151, 2.235], [7.195, 1.126, 4.426]], "Si": [[3.559, 1.634, 7.956], [8.006, 9.266, 7.78], [3.947, 8.576, 9.365]]}}, "structure_relaxed_by_dft": {"cubic_cell_side_angstrom": 10.542, "positions_angstrom": {"Al": [[1.992, 5.676, 7.494], [10.21, 1.859, 2.918], [7.957, 3.666, 2.813], [2.111, 4.744, 1.621], [10.314, 7.591, 5.904], [9.842, 9.746, 4.322], [7.343, 9.079, 2.66], [8.081, 6.683, 4.496], [7.744, 6.047, 1.5], [5.148, 8.667, 3.699], [2.044, 10.306, 9.843], [8.931, 2.557, 0.045], [5.192, 10.025, 6.32], [2.377, 8.861, 4.652], [7.177, 4.4, 9.873], [4.7, 0.12, 1.279], [2.419, 3.173, 5.593], [0.514, 8.243, 8.465], [0.084, 4.622, 4.266], [4.79, 6.927, 7.496], [6.795, 7.729, 10.237], [9.878, 2.14, 5.774]], "O": [[10.419, 7.325, 9.818], [3.096, 3.276, 1.69], [6.835, 9.46, 6.748], [1.057, 5.392, 0.343], [7.354, 6.082, 10.259], [9.553, 6.331, 1.417], [9.187, 4.104, 9.478], [7.549, 8.909, 9.272], [5.921, 0.542, 4.93], [6.853, 4.417, 8.023], [7.342, 5.627, 5.772], [2.465, 7.102, 4.594], [3.938, 0.494, 6.929], [10.089, 1.691, 9.492], [7.927, 4.007, 1.064], [0.442, 10.04, 8.821], [7.94, 5.454, 3.209], [5.523, 3.748, 10.286], [6.982, 2.292, 3.447], [7.367, 2.348, 9.655], [4.637, 6.57, 5.744], [5.073, 1.855, 8.718], [8.009, 10.471, 3.64], [2.298, 8.574, 9.229], [2.514, 1.243, 9.109], [0.751, 9.044, 5.271], [9.227, 1.771, 1.535], [2.13, 9.294, 2.961], [9.005, 8.236, 4.791], [3.859, 9.927, 10.423], [2.667, 5.009, 5.76], [9.427, 8.412, 7.397], [5.681, 1.328, 0.558], [10.281, 0.915, 4.416], [3.488, 6.061, 8.194], [4.269, 7.591, 2.669], [3.442, 5.805, 1.262], [4.5, 8.655, 7.825], [10.19, 9.336, 2.592], [8.909, 5.754, 7.711], [3.128, 2.529, 4.138], [5.036, 7.673, 10.126], [3.075, 2.922, 7.154], [4.107, 9.203, 5.004], [1.331, 1.833, 2.506], [6.723, 7.928, 3.925], [1.124, 7.647, 1.423], [9.943, 6.018, 5.085], [4.094, 5.348, 3.668], [3.608, 0.931, 2.329], [8.134, 1.59, 5.55], [0.648, 4.672, 8.045], [5.701, 9.751, 2.379], [9.268, 3.377, 7.039], [8.695, 0.251, 8.034], [0.703, 3.311, 5.376], [1.193, 10.091, 0.812], [1.053, 7.15, 7.155], [0.196, 1.206, 7.059], [6.552, 6.83, 7.75], [5.868, 5.761, 1.884], [7.5, 7.952, 1.352], [9.499, 3.366, 3.635], [1.279, 4.897, 3.088]], "P": [[5.838, 2.302, 9.963], [2.798, 2.156, 2.682], [9.704, 4.386, 8.05], [7.36, 5.618, 7.274], [3.477, 6.044, 4.924], [1.013, 9.134, 1.953], [0.199, 6.625, 0.578], [10.117, 0.723, 8.345], [4.5, 6.157, 2.253], [7.223, 1.126, 4.431]], "Si": [[3.578, 1.636, 7.973], [8.028, 9.28, 7.801], [3.96, 8.602, 9.393]]}}, "run_times": ["melt and quench on the learned potential PET-MAD-S 1.6 (with VASP's single points, to correct its pressure), 6 runs (97 to 102 atoms): 5,980 to 7,479 s each on 4 vCPUs (AMD EPYC).", "r²SCAN+rVV10 relaxation in VASP, 6 runs (97 to 102 atoms): 192 to 447 s each on 16 vCPUs (AMD EPYC, Intel Xeon).", "r²SCAN response to a field in VASP, 4 runs (99 to 102 atoms): 781 to 2,260 s each on 16 vCPUs (AMD EPYC).", "r²SCAN+rVV10 force constants in VASP, 4 runs (99 to 102 atoms): 499 to 716 s each on 16 vCPUs (AMD EPYC).", "r²SCAN+rVV10 elastic constants in VASP, 6 runs (97 to 102 atoms): 581 to 1,709 s each on 16 vCPUs (AMD EPYC).", "HSE06 levels in VASP, 4 runs (99 to 102 atoms): 84 to 122 s each on 16 vCPUs (AMD EPYC, Intel Xeon).", "r²SCAN optical spectrum in VASP, 4 runs (99 to 102 atoms): 290 to 890 s each on 16 vCPUs (AMD EPYC, Intel Xeon)."]}